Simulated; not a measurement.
{"formula": "SrTe", "space_group": "Pm-3m", "property": "relaxed structure and formation energy", "method": {"name": "r²SCAN+rVV10", "program": "dft", "known_error": "On compounds with a large volume per atom in our tests, it missed measured formation enthalpies by 0.06 eV per atom and volumes by 1.7% on average. Its competing phases and elements may have used any of our builds. Put on one zero, their energies agreed within 0.13 meV per atom in nine of ten, but about one magnetic run in fifty ended in another state."}, "notes": ["A learned potential took the relaxation's first steps, and DFT finished it. No distortion of lower symmetry was looked for, except any that an order of spins or orbitals brings, so the crystal may be unstable against one.", "The values with spin–orbit coupling rest on a further run, with no atom moved. All the others leave it out.", "The hull is built from a list of measured and predicted phases of these elements, in the same method. Most of those were relaxed by a learned potential and then loosely by DFT, which in a few left the potential's cell as it was.", "The formation energy is relative to fcc Sr (ferromagnetic in r²SCAN+rVV10, unlike the real metal; the moments lower that metal by about 8 meV per Sr atom) and trigonal Te.", "A real form can lie above another if it is made at high pressure or temperature. DFT can also misrank two forms, as r²SCAN puts rutile above anatase, and hcp Co above bcc.", "Without spin–orbit coupling, a narrow gap in r²SCAN+rVV10 of a compound of Sb, Te, Hg or Tl can be too wide as well as too narrow."], "values": {"formation_energy_eV_per_atom": -1.79, "energy_above_hull_meV_per_atom": 250, "cohesive_energy_eV_per_atom": 4.01, "band_gap_eV": 0.84, "gap_is_direct": true, "least_direct_gap_eV": 0.84, "density_g_per_cm3": 5.37, "volume_Å3_per_atom": 33.28, "magnetic_order": "none", "formation_energy_with_spin_orbit_eV_per_atom": -1.782, "band_gap_with_spin_orbit_eV": 0.82, "least_direct_gap_with_spin_orbit_eV": 0.82, "dimensions_of_bonding": 3, "is_polar": false, "nearest_neighbours_Å": {"Sr–Te": 3.51}, "neighbours": {"Sr": "8 Te at 3.51 Å [SrTe₈ cube]", "Te": "8 Sr at 3.51 Å"}, "lowest_mixture_of_other_formulas": [{"formula": "Sr6Te5", "space_group": "C2/m", "share_of_atoms": 0.786, "formation_energy_eV_per_atom": -1.8, "structure_is_from": "Alexandria"}, {"formula": "SrTe2", "space_group": "I4/mcm", "share_of_atoms": 0.214, "formation_energy_eV_per_atom": -1.347, "structure_is_by_analogy": true}], "energy_above_that_mixture_meV_per_atom": -87}, "measured": ["Measured on SrTe (Fm-3m): cohesive energy 165 kcal/mol.", "Measured on SrTe (Fm-3m): cohesive energy 165 kcal/mol, or 3.58 eV per atom.", "Measured on SrTe (rock-salt, Fm-3m): density 4.83 g/cm³.", "Measured on SrTe (Fm-3m): smallest direct gap 3.6 eV (optical spectroscopy)."], "structure": {"cell": {"a": 4.052}, "sites": [["Sr", "1a", 0, 0, 0], ["Te", "1b", 0.5, 0.5, 0.5]], "relaxed_in": "r²SCAN+rVV10", "before_relaxation": {"source": "a calculated one from the Materials Project", "space_group": "Pm-3m", "cell": {"a": 4.088}, "sites": [["Sr", "1a", 0, 0, 0], ["Te", "1b", 0.5, 0.5, 0.5]]}}, "notes_on_the_results": {"notes": ["Through its 8 Te, Sr shares faces with 6 Sr, edges with 12 Sr, and corners with 8 Sr.", "The crystal lies 250 meV per atom above another structure of this formula, one from the Materials Project in space group Fm-3m. That structure has a formation energy of −2.040 eV per atom and 37.0 Å³ per atom, and is listed with 2 atoms in its primitive cell. On its own mesh of k-points, that structure's gap is 2.1 eV in r²SCAN+rVV10. The Materials Project or the COD lists a sample in that space group.", "The relaxed crystal is itself among the listed phases, one from the Materials Project, and the Materials Project or the COD lists a sample in its space group.", "No moments survive from a start with parallel spins.", "The band gap is direct, at M."]}, "run_times": {"relaxation_and_ground_state": ["r²SCAN+rVV10 single point, 3 runs (2 atoms): from 4 s (5×5×5 k-mesh) to 5 s (9×9×9 k-mesh) on 4 vCPUs (AMD EPYC), summing to 14 s.", "r²SCAN+rVV10 relaxation (2 atoms, 256 k-points, 4 steps): 6 s on 4 vCPUs (AMD EPYC).", "r²SCAN+rVV10 single point with band energies, 3 runs (2 atoms, 128 k-points): from 3 s (bands at 7 k-points) to 5 s (bands at 19 k-points) on 4 vCPUs (AMD EPYC), summing to 12 s.", "r²SCAN+rVV10+SOC single point with band energies (2 atoms, 5×5×5 k-mesh, bands at 8 k-points): 6 s on 4 vCPUs (AMD EPYC).", "Together these used 2.5 vCPU-minutes."]}}